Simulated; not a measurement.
{"material": "amorphous Hf₈₂Mg₁₀La₈ oxide", "nominal_atomic_percent": {"Hf": 28.67, "La": 2.8, "Mg": 3.5, "O": 65.03}, "how_its_cells_were_made": "The learned potential PET-MAD-S 1.6 cooled 6 melts of about 100 atoms (starting temperature 4200 to 4500 K) at 93 to 98 K/ps, with its pressure corrected to DFT's, to 45% of their starting temperature, and then to 300 K in a few ps. VASP, in r²SCAN+rVV10 without spin, then relaxed each glass's atoms and volume at 0 K. Springs kept the hot anions from pairing. So fast a quench leaves more disorder than a real glass has, and the composition may really crystallise or unmix.", "cell": "Number 2 of 6. One cell's values scatter about the glass's.", "atoms_in_the_cell": {"Hf": 28, "La": 4, "Mg": 3, "O": 65}, "structure": {"method": "A learned potential's quench, last relaxed in r²SCAN+rVV10 by our DFT code.", "cubic_cell_side_angstrom": 10.75, "positions_angstrom": {"Hf": [[2.24, 1.19, 3.82], [4.01, 9.33, 9.45], [6.26, 5.31, 6.68], [2.23, 9.53, 1.69], [1.56, 5.67, 10.34], [8.44, 3.27, 8.5], [3.81, 1.72, 0.24], [3.14, 4.17, 2.57], [7.03, 6.77, 9.49], [7.31, 2.14, 5.47], [4.39, 6.85, 0.92], [4.84, 4.34, 9.69], [1.15, 8.71, 6.07], [10.36, 4.09, 4.16], [4.46, 10.17, 6.39], [6.1, 0.72, 8.85], [9.26, 4.57, 0.68], [1.13, 10.52, 8.95], [10.69, 1.14, 6.2], [9.08, 6.88, 4.98], [0.98, 3.01, 8.82], [7.3, 1.84, 1.47], [6.62, 4.39, 3.56], [0.01, 6.05, 7.6], [9.82, 7.96, 0.1], [0.34, 1.95, 1.2], [6.79, 9.34, 0.81], [0.93, 6.78, 2.76]], "La": [[8.17, 9.31, 7.11], [4.76, 7.7, 4.26], [9.44, 10.01, 3.21], [3.78, 2.63, 6.65]], "Mg": [[9.13, 0.59, 10.11], [5.38, 0.43, 3.27], [3.27, 6.15, 7.53]], "O": [[4.81, 6.67, 6.33], [0.76, 3.82, 10.75], [8.04, 8.56, 9.71], [9.93, 7.7, 6.79], [9.29, 1.03, 1.52], [0.01, 6.12, 0.97], [2.31, 2.32, 1.83], [5.87, 1.3, 6.72], [7.29, 0.39, 10.61], [8.45, 6.29, 0.03], [0.94, 10.56, 4.94], [7.42, 6.89, 7.46], [3.14, 8.85, 5.68], [0.42, 8.54, 1.63], [4.98, 10.61, 10.58], [5.29, 1.76, 1.55], [4.53, 4.57, 7.67], [8.09, 1.15, 8.33], [8.54, 2.84, 10.54], [9.78, 4.69, 9.04], [2.68, 7.95, 2.93], [10.07, 5.22, 5.88], [1.52, 1.39, 7.61], [5.53, 2.42, 9.69], [7.64, 3.63, 6.76], [5.62, 9.86, 4.86], [10.66, 10.11, 7.27], [10.15, 2.71, 7.45], [0.89, 0.32, 2.36], [1.5, 4.99, 3.58], [5.79, 9.51, 7.97], [9.71, 5.94, 3.31], [10.26, 3.48, 2.18], [6.81, 4.76, 8.8], [1.6, 4.86, 8.27], [8.31, 8.68, 4.86], [0.17, 1.47, 9.96], [3.39, 0.77, 5.42], [2.35, 9.11, 8.23], [3.96, 3.82, 0.7], [3.09, 8.36, 0.26], [7.56, 3.98, 1.79], [8.46, 3.55, 4.36], [8.52, 8.63, 1.54], [5.81, 5.69, 0.11], [3.5, 10.69, 2.76], [3.48, 6.07, 9.66], [2.41, 0.06, 10.63], [2.98, 2.83, 9.34], [10.37, 9.74, 9.99], [0.23, 7.9, 4.4], [5.69, 3.81, 5.27], [3.29, 2.95, 4.14], [5.49, 8.02, 10.13], [2.52, 5.91, 1.4], [0.62, 2.39, 4.71], [7.15, 5.98, 4.74], [4.03, 0.45, 8.28], [7.03, 10.62, 2.35], [0.4, 7.06, 9.4], [4.83, 5.38, 2.87], [5.5, 8.17, 1.96], [1.64, 6.83, 6.69], [8.82, 0.76, 5.47], [6.62, 2.1, 3.59]]}}, "density": {"method": "The volume that VASP's r²SCAN+rVV10 gave after the learned potential's quench.", "known_error": "It was 4% from the measured density (root mean square) in 45 oxide glasses and dense films.", "g_per_cm3": 8.91}, "thermal_conductivity": {"method": "Calculated by the harmonic theory of Allen and Feldman, in r²SCAN+rVV10 without spin, by our plane-wave PAW DFT code. That relaxed the cell's atoms again at its volume, to 0.003 eV/Å, and found its force constants by perturbation theory, at 500 eV and Γ. They were interpolated to 4×4×4 wavevectors, with the long-ranged forces of the Born charges. A mode's diffusivity sums its couplings to the others by the heat flux, and we gave that sum's delta function a Gaussian's standard deviation of 1.1 meV, which is four spacings of the lower half of the modes. The modes have Bose–Einstein statistics, and the structure is frozen at every temperature. Anharmonicity, the long free paths of sound waves, any electrons' heat and a film's interfaces are left out.", "known_error": "It usually reads low, and it failed its check on films. For about 55 bulk oxide glasses at room temperature, it gave a median 0.8 of the measured value, and 0.65 to 1.1 for eight in ten. About a quarter of those were measured as diffusivities, which we multiplied by our own heat capacities. For 19 oxide and nitride films the median was 0.8 too, but that range was 0.5 to 1.6, and it predicted the changes between one laboratory's films no better than assuming none. In–Zn and In–Ga–Zn oxides read 0.45 to 0.75, and no oxide of Hf or Zr could be checked. Other temperatures are nearly unchecked, and the cold values can be much lower still, as Si₃N₄'s was at 100 K.", "at_300_k_w_per_m_k": 0.862, "along_x_y_and_z_at_300_k_w_per_m_k": [0.815, 0.893, 0.879], "by_temperature_w_per_m_k": {"100 K": 0.423, "150 K": 0.587, "200 K": 0.711, "250 K": 0.8, "300 K": 0.862, "400 K": 0.939, "500 K": 0.981, "600 K": 1.01}}, "dielectric_response": {"method": "Perturbation theory in r²SCAN+rVV10 by our DFT code, on a shifted 2×2×2 mesh, with the ions' part from the harmonic modes at Γ. One soft mode can dominate that part in a cell.", "known_error": "These weren't themselves checked against measurements. In 356 oxide cells both constants were a median 2% above those of a method in VASP, whose static constant erred by about 25% against measured oxides. That one was 1.6 to 1.8 times too high for five of nine films with much La or Zr, and only 0.4 to 0.6 of the four highest measured constants, those of Nb₂O₅, SrTa₂O₆, LaLuO₃ and a bismuth borate.", "electronic_dielectric_constant": 4.34, "static_dielectric_constant": 22.3, "mean_born_charges_e": {"Hf": 4.93, "La": 4.34, "Mg": 2.2, "O": -2.49}}, "run_times": ["r²SCAN+rVV10 relaxation, perturbation theory with a field and Allen–Feldman sums in our DFT code (100 atoms): 991 s on 16 vCPUs (AMD EPYC)."]}